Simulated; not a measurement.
{"material": "amorphous Al₆₈Sr₃₂ oxide", "family": "silicate glasses and oxynitrides", "design": {"base": "Al", "second": "Sr", "second_percent": 32, "third": null, "third_percent": 0, "fourth": null, "fourth_percent": 0, "nitrogen": 0}, "nominal_atomic_percent": {"Al": 29.06, "O": 57.26, "Sr": 13.68}, "method": "One cell of this glass, which learned potentials quenched from the melt and DFT then relaxed. One cell's values scatter about the glass's. Springs kept the hot anions from pairing. So fast a quench leaves more disorder than a real glass has, and the composition may really crystallise or unmix. VASP then calculated the cells in r²SCAN+rVV10 at one k-point, without spin. A cell counts as relaxed if no force is over 0.15 eV/Å. A learned potential proposes how the ions follow a strain or a field, and directions in which it slides are pinned. That can leave one cell's modulus a fifth too high. The moduli are Voigt's averages, an upper bound. Neighbours are counted within 1.32 times the cation's usual distance to its three nearest anions, and their means are over the cations. The mean bond length averages each kind of bond's median. The formation energy is from the elements' crystals and molecules, whose runs had their own cutoff and k-meshes, with no correction. The electrons' responses are plain r²SCAN's. The spectrum is of independent electrons on a finer mesh, with the empty bands raised by HSE06's shift. Tauc's line is fitted where α is 30,000 to 200,000 per cm, and no gap is given where it ends well below the cells' lowest transitions. The index is at 633 nm, from ε∞ in a finite field, with that spectrum's dispersion.", "check_against_measurements": {"summary": "Against measurements on dense films and bulk glasses of oxides and oxynitrides, this method's mean error, and its root-mean-square error in a change, were: density 1% low and 5% (45 cases); Young's modulus 18% low and 21% (29 cases); index 1% high and 3% (34 cases); dielectric constant κ 3% low and 37% (76 cases); Tauc gap 13% low and 23% (31 cases, and 1 with no value). Over amorphous materials of all sorts, they were 1% high and 2% for 50 bond lengths, and 1% high and 13% for 53 coordination numbers. No formation energy or thermal conductivity was compared.", "properties": {"density": {"bar": "met", "least_change_taken_as_resolved": "12%"}, "Young's modulus": {"bar": "missed, with an error in a change of 21% (23% among films), against a bar of 11% and 64% for predicting no change", "least_change_taken_as_resolved": "26%"}, "refractive index": {"bar": "missed, with an error in a change of 4.1% among films, against a bar of 3.5% and 19% for predicting no change", "least_change_taken_as_resolved": "7%"}, "dielectric constant κ": {"bar": "missed, with an error in a change of 37% (45% among films), against a bar of 15% and 90% for predicting no change", "least_change_taken_as_resolved": "57%"}, "Tauc gap": {"bar": "missed, with an error in a change of 23%, against a bar of 9% and 39% for predicting no change", "least_change_taken_as_resolved": "26%"}, "mean bond length": {"bar": "missed, with an error in a change of 2.7% among films, against a bar of 2% and 22% for predicting no change", "least_change_taken_as_resolved": "4%"}, "mean coordination number": {"bar": "missed, with an error in a change of 13% (15% among films), against a bar of 10% and 69% for predicting no change", "least_change_taken_as_resolved": "17%"}}}, "atoms_in_the_cell": {"Al": 30, "O": 59, "Sr": 14}, "density_g_per_cm3": 3.467, "youngs_modulus_gpa": 87.473, "mean_coordination": 4.727, "mean_bond_length_angstrom": 2.087, "formation_energy_ev_per_atom": -3.249, "static_dielectric_constant": 8.889, "refractive_index": 1.67, "tauc_gap_ev": 5.128, "bulk_modulus_gpa": 78.364, "shear_modulus_gpa": 33.286, "electronic_dielectric_constant": 2.739, "hse06_gap_between_levels_at_gamma_ev": 4.584, "failures": [], "structure_from_the_learned_potential": {"cubic_cell_side_angstrom": 11.274, "positions_angstrom": {"Al": [[2.172, 5.182, 9.268], [8.959, 0.062, 3.527], [10.283, 5.192, 1.471], [7.907, 7.241, 2.165], [10.574, 7.89, 7.199], [4.809, 3.775, 9.697], [8.066, 9.202, 11.079], [5.339, 2.307, 0.891], [4.28, 1.882, 3.766], [2.434, 1.069, 5.824], [1.73, 9.569, 1.611], [10.964, 10.505, 10.931], [10.499, 2.257, 1.965], [7.871, 9.415, 4.671], [9.348, 1.407, 9.205], [3.485, 9.85, 10.456], [10.94, 3.559, 10.387], [1.724, 6.483, 0.883], [8.214, 7.438, 9.105], [10.402, 8.016, 0.347], [3.197, 10.115, 4.207], [1.745, 6.744, 6.487], [5.917, 11.16, 10.204], [8.432, 10.116, 7.652], [8.002, 1.087, 0.746], [3.7, 1.146, 8.899], [10.917, 1.888, 4.842], [3.808, 7.234, 4.876], [6.86, 6.212, 4.319], [1.412, 7.958, 9.452]], "O": [[7.632, 7.792, 3.931], [1.699, 5.343, 7.567], [9.654, 6.91, 1.826], [6.859, 2.007, 1.676], [1.764, 9.594, 3.344], [5.328, 0.445, 8.599], [2.692, 11.205, 9.682], [5.584, 3.877, 0.034], [11.191, 2.397, 0.391], [7.296, 10.713, 3.601], [3.298, 9.529, 0.872], [1.013, 8.015, 7.74], [10.055, 3.034, 8.858], [4.101, 2.669, 2.126], [3.402, 6.402, 1.155], [3.577, 7.323, 6.647], [5.128, 6.123, 4.556], [6.778, 6.47, 9.081], [9.71, 3.811, 2.358], [7.901, 9.227, 9.161], [7.112, 5.707, 2.603], [9.657, 9.66, 0.557], [8.402, 0.58, 7.971], [3.035, 8.5, 9.445], [10.658, 0.306, 9.614], [2.865, 2.348, 4.728], [9.411, 6.891, 7.996], [6.031, 3.55, 8.45], [4.981, 0.761, 0.145], [0.733, 5.369, 1.798], [9.568, 9.793, 4.172], [4.329, 8.783, 4.279], [10.02, 9.521, 7.197], [8.96, 7.531, 10.688], [9.299, 0.892, 1.947], [10.01, 4.886, 11.049], [7.3, 9.631, 6.343], [0.783, 8.015, 1.248], [4.015, 0.177, 3.428], [2.9, 1.563, 7.431], [7.545, 5.158, 5.486], [1.285, 3.801, 9.815], [0.135, 8.898, 10.184], [11.04, 3.53, 5.473], [5.211, 9.573, 10.17], [8.351, 1.931, 10.555], [5.687, 2.408, 4.644], [7.065, 8.298, 1.052], [7.343, 10.862, 0.002], [11.143, 6.889, 5.87], [2.917, 10.639, 5.876], [0.658, 1.006, 5.995], [3.675, 2.514, 9.933], [2.196, 6.509, 4.693], [3.924, 5.255, 9.326], [0.371, 1.97, 3.226], [9.236, 1.415, 4.623], [1.466, 6.445, 10.34], [0.887, 10.876, 0.836]], "Sr": [[7.732, 3.184, 3.652], [2.217, 1.615, 0.475], [0.957, 3.022, 7.532], [4.786, 5.01, 2.282], [5.465, 5.519, 7.173], [7.797, 4.301, 10.179], [5.519, 10.146, 2.043], [4.702, 9.423, 7.273], [11.222, 8.052, 3.754], [6.481, 1.71, 6.838], [1.424, 4.203, 3.882], [4.924, 7.171, 10.644], [0.844, 10.635, 7.798], [9.603, 4.982, 6.592]]}}, "structure_relaxed_by_dft": {"cubic_cell_side_angstrom": 11.259, "positions_angstrom": {"Al": [[2.167, 5.195, 9.24], [8.975, 0.022, 3.483], [10.273, 5.153, 1.451], [7.896, 7.204, 2.17], [10.559, 7.893, 7.171], [4.787, 3.798, 9.726], [8.034, 9.173, 11.069], [5.338, 2.338, 0.908], [4.276, 1.884, 3.763], [2.468, 1.071, 5.838], [1.699, 9.53, 1.626], [10.911, 10.48, 10.942], [10.505, 2.23, 1.937], [7.877, 9.382, 4.659], [9.305, 1.409, 9.185], [3.468, 9.834, 10.461], [10.943, 3.536, 10.347], [1.719, 6.471, 0.871], [8.178, 7.449, 9.055], [10.369, 7.967, 0.32], [3.177, 10.111, 4.178], [1.753, 6.771, 6.454], [5.906, 11.163, 10.226], [8.412, 10.118, 7.632], [7.987, 1.091, 0.741], [3.684, 1.175, 8.937], [10.945, 1.868, 4.802], [3.817, 7.265, 4.841], [6.877, 6.176, 4.34], [1.402, 7.961, 9.43]], "O": [[7.656, 7.746, 3.939], [1.735, 5.366, 7.532], [9.633, 6.861, 1.795], [6.865, 2.028, 1.681], [1.726, 9.567, 3.362], [5.313, 0.475, 8.636], [2.683, 11.197, 9.691], [5.584, 3.919, 0.062], [11.209, 2.381, 0.367], [7.309, 10.665, 3.565], [3.267, 9.513, 0.889], [1.012, 8.028, 7.717], [10.045, 3.014, 8.825], [4.104, 2.709, 2.149], [3.397, 6.409, 1.158], [3.568, 7.381, 6.607], [5.144, 6.141, 4.581], [6.731, 6.497, 9.032], [9.702, 3.772, 2.336], [7.875, 9.237, 9.143], [7.118, 5.666, 2.623], [9.622, 9.602, 0.572], [8.365, 0.599, 7.937], [3.033, 8.492, 9.435], [10.578, 0.278, 9.617], [2.886, 2.369, 4.755], [9.378, 6.897, 7.949], [6.006, 3.568, 8.476], [4.98, 0.778, 0.188], [0.738, 5.339, 1.777], [9.576, 9.747, 4.152], [4.32, 8.785, 4.164], [10.006, 9.527, 7.196], [8.917, 7.503, 10.643], [9.309, 0.866, 1.906], [10.018, 4.869, 11.009], [7.295, 9.586, 6.332], [0.765, 7.984, 1.242], [3.935, 0.203, 3.357], [2.914, 1.583, 7.449], [7.533, 5.091, 5.503], [1.278, 3.813, 9.749], [0.12, 8.884, 10.171], [11.036, 3.518, 5.426], [5.201, 9.576, 10.196], [8.311, 1.947, 10.531], [5.692, 2.365, 4.645], [7.04, 8.25, 1.051], [7.335, 10.842, 0.019], [11.143, 6.874, 5.857], [2.972, 10.636, 5.861], [0.692, 1.004, 5.977], [3.661, 2.535, 9.99], [2.214, 6.511, 4.66], [3.914, 5.272, 9.326], [0.42, 1.958, 3.183], [9.276, 1.378, 4.567], [1.459, 6.446, 10.319], [0.854, 10.838, 0.858]], "Sr": [[7.738, 3.155, 3.67], [2.247, 1.551, 0.608], [0.974, 3.047, 7.484], [4.775, 5.033, 2.316], [5.411, 5.523, 7.171], [7.782, 4.338, 10.174], [5.494, 10.098, 2.048], [4.7, 9.421, 7.353], [11.194, 7.982, 3.728], [6.446, 1.772, 6.872], [1.455, 4.199, 3.857], [4.921, 7.162, 10.653], [0.817, 10.647, 7.81], [9.604, 4.952, 6.598]]}}, "run_times": ["melt and quench on the learned potential PET-MAD-S 1.6 (with VASP's single points, to correct its pressure), 6 runs (98 to 103 atoms): 6,741 to 10,944 s each on 4 vCPUs (AMD EPYC).", "r²SCAN+rVV10 relaxation in VASP, 6 runs (98 to 103 atoms): 309 to 832 s each on 16 vCPUs (AMD EPYC, Intel Xeon).", "r²SCAN response to a field in VASP, 4 runs (103 atoms): 737 to 1,138 s each on 16 vCPUs (AMD EPYC, Intel Xeon).", "r²SCAN+rVV10 force constants in VASP, 4 runs (103 atoms): 472 to 678 s each on 16 vCPUs (AMD EPYC, Intel Xeon).", "r²SCAN+rVV10 elastic constants in VASP, 6 runs (98 to 103 atoms): 952 to 1,231 s each on 16 vCPUs (AMD EPYC, Intel Xeon).", "HSE06 levels in VASP, 4 runs (103 atoms): 147 to 329 s each on 16 vCPUs (AMD EPYC, Intel Xeon).", "r²SCAN optical spectrum in VASP, 4 runs (103 atoms): 667 to 944 s each on 16 vCPUs (AMD EPYC, Intel Xeon)."]}